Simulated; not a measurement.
{"formula": "Ba4SnF10", "space_group": "I4/m", "property": "elastic stiffness", "method": {"name": "r²SCAN, from the stresses under strains of about 1% with the atoms relaxed, at 0 K", "program": "dft", "known_error": "In our tests of r²SCAN on semiconductors and insulators without moments, the bulk modulus was typically 6% from the measured one (167 crystals), and the shear modulus 4%, mostly too high (57)."}, "notes": ["The constants are the independent ones, in Voigt's notation, with x along a and y in the plane of a and b.", "The first three moduli are a polycrystal's, as Hill's means of Reuss's and Voigt's bounds, and they give the sound speeds and the Debye temperature. The hydrostatic bulk modulus is a single crystal's, in the limit of zero pressure. The minimum conductivity is Cahill's estimate of what vibrations alone would carry in the same solid fully disordered, at high temperature, and isn't the crystal's.", "An elastically stable crystal can still have unstable vibrations.", "The values leave out spin–orbit coupling.", "The remaining notes are on the crystal's structure and ground state.", "The gap of a halide in r²SCAN is typically 25 to 35% too narrow, by our tests."], "structure": {"cell": {"a": 9.671, "c": 6.123}, "sites": [["Ba", "8h", 0.2023, 0.3993, 0], ["Sn", "2a", 0, 0, 0], ["F", "4d", 0, 0.5, 0.25], ["F", "16i", 0.097, 0.1936, 0.2411]], "relaxed_in": "r²SCAN", "starting_structure": "a calculated one from the Alexandria database"}, "values": {"bulk_modulus_GPa": 64.0, "shear_modulus_GPa": 24.0, "young_modulus_GPa": 63.9, "poisson_ratio": 0.33, "elastically_stable": true, "elastic_constants_GPa": {"C11": 97.1, "C12": 47.3, "C13": 47.4, "C33": 97.8, "C44": 23.0, "C66": 24.1, "C16": 0.5}, "density_g_per_cm3": 4.98, "hydrostatic_bulk_modulus_GPa": 64.0, "bulk_modulus_bounds_GPa": [64.0, 64.0], "shear_modulus_bounds_GPa": [23.9, 24.0], "universal_anisotropy_index": 0.02, "bulk_over_shear_modulus": 2.67, "young_moduli_along_x_y_z_GPa": [66.1, 66.1, 66.7], "linear_compressibilities_along_x_y_z_per_TPa": [5.23, 5.23, 5.15], "longitudinal_sound_speed_km_per_s": 4.39, "transverse_sound_speed_km_per_s": 2.19, "mean_sound_speed_km_per_s": 2.46, "debye_temperature_K": 274, "minimum_lattice_thermal_conductivity_W_per_m_K": 0.68}, "ground_state": {"method": "r²SCAN", "program": "dft", "energy_above_hull_meV_per_atom": 53, "magnetic_order": "none"}, "run_times": {"this_property": ["r²SCAN relaxation in a fixed cell for the elastic constants, 5 runs (15 atoms, 81 k-points): from 6 s (1 step) to 17 s (4 steps) on 16 vCPUs (AMD EPYC), summing to 55 s."]}}